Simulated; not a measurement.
{"property": "binding energies and charge levels of a defect pair", "host": "silicon", "formula": "Si", "space_group": "Fd-3m", "defect": "a vacancy of Si next to an interstitial H", "symbol": "v_Si–H_i", "method": "The defects' values and the gaps are calculated by DFT, and not measured. The main ones are the hybrid HSE06's, with r²SCAN's beside them where those were obtained. The program is the DFT code (and for some runs version 0.2.0), a plane-wave PAW code, at 420 eV, with one mean-value k-point in each supercell. In every functional the cell is held at r²SCAN's lattice, and the host's sites and the distances between them are r²SCAN's. At each charge r²SCAN relaxed many starts in the small cell (sites, bonds made or broken, spins and random moves), and the best of those in the main cell. HSE06 then relaxed the best few at the charges that might be stable, with further starts where a carrier might settle on one atom. In the main cell the lowest states' energies add r²SCAN's change from that k-point to a 2×2×2 mesh. Charged cells have Kumagai and Oba's correction (Phys. Rev. B 89, 195205), by our own code, with the static permittivity. Band edges are the perfect crystal's in the same functional, a hybrid's from a coarse mesh plus r²SCAN's change to a fine one, and they aren't shifted to the measured gap. As a check of the size, r²SCAN's lowest structures were relaxed again in the large cell. There is no spin–orbit coupling, dispersion term or vibrational energy. Each run's spin is collinear and fixed. Open shells with no net spin were tried only on dangling bonds in a covalent crystal, or where some moments had turned over by themselves. Holes on separate anions were mostly tried only with parallel spins, so their net spin is undecided.", "known_error": "Against 60 measured levels of pairs, most of them in Si and none a deep one in an oxide, this method's HSE06 missed by 0.09 eV on average and by at most 0.42, so close levels or spins may be in the wrong order, and 14 of the 60 came out metastable or at or beyond a band's edge. Against 18 measured binding energies HSE06 missed by 0.21 eV on average and by at most 0.74, nearly always binding too strongly. Other functionals' values weren't checked against measurements. Levels in wide-gap oxides and nitrides are probably less sure, since they move with the share of exact exchange. The large cell moved about 95% of r²SCAN's levels and bindings by 0.09 eV or less, though it tends to move a layered host's further. Searching 61 defects again, with three times the random moves, found a lower state in HSE06 for 5 of them, by 0.2 to 0.5 eV, and at 7 of 183 stable charges.", "definitions": "The two parts are nearest neighbours of their kinds of site, and an interstitial lies beside its partner or on an atom beside it. A binding energy is the separate parts' energy less the pair's, so it's positive where they attract. At a fixed charge the parts share it in the cheapest way that their counted states allow, which may leave a hole (h⁺) or an electron (e⁻) to the crystal. At a given Fermi level each has its own stable charge, and electrons come and go at that level. A neutral defect is the lowest of its neutral state and its charged ones with their carriers given to the crystal, at the band's edge or self-trapped. Each charge has the lowest sites, shape and spin that were found for it, so a level may join states on unlike sites. Levels are thermodynamic. Stable charges, structures and unlabelled values are HSE06's. A level at or just beyond an edge is of a localised state, and may lie inside the real gap, above all where HSE06's is too narrow. Another functional's values are for the same charges, from its own valence band, and may lie outside its own gap. They're left out where no such state was obtained in it, or its lowest isn't counted. A state isn't counted if a carrier has over 30% of its weight spread on the far half of the atoms, so shallow, hydrogen-like levels are missing, and such a donor or acceptor shows as charged across the gap. Nor is one in which the host breaks down at an extreme charge, by joining its anions with more holes than the parts bring or by further atoms leaving their sites, though most that have a milder charge's shape do count, as do most pairs with v_O at +2. Such states weren't searched in full. A state's energy is its cell's less the perfect cell's, with its electrons exchanged at the valence band's top and no reservoir for its atoms. Its nearest atoms are in Å from its middle. An atom's moment is the spin in its share of the cell, which can be a neighbour's dangling bond's. A small v is a vacancy.", "notes_with_values_in_HSE06_unless_they_name_another_method": ["Some of these results are doubtful; see the notes after them."], "band_gap_eV": {"HSE06": 1.14, "r2SCAN": 0.77}, "binding_energies": {"at_fixed_charge": [{"reaction": "v_Si(0) + H_i(+1) → v_Si–H_i(+1)", "binding_eV": {"HSE06": 1.81, "r2SCAN": 1.87, "r2SCAN_in_the_large_cell": 1.91}}, {"reaction": "v_Si(-1) + H_i(+1) → v_Si–H_i(0)", "binding_eV": {"HSE06": 2.34, "r2SCAN": 2.28, "r2SCAN_in_the_large_cell": 2.29}}, {"reaction": "v_Si(0) + H_i(-1) → v_Si–H_i(-1)", "binding_eV": {"HSE06": 2.44, "r2SCAN": 2.39, "r2SCAN_in_the_large_cell": 2.37}}], "by_fermi_level_in_HSE06": [{"fermi_level": "the valence band's top", "reaction": "v_Si(+2) + H_i(+1) + 2 e⁻ → v_Si–H_i(+1)", "binding_eV": {"HSE06": 1.57}}, {"fermi_level": "mid-gap", "reaction": "v_Si(0) + H_i(+1) + e⁻ → v_Si–H_i(0)", "binding_eV": {"HSE06": 2.2}}, {"fermi_level": "the conduction band's bottom", "reaction": "v_Si(-2) + H_i(-1) → v_Si–H_i(-1) + 2 e⁻", "binding_eV": {"HSE06": 1.85}}], "between_neutral_defects_in_HSE06": {"binding_eV": {"HSE06": 2.58}, "with_their_carriers_in_the_crystal": []}}, "stable_charges_in_HSE06": [1, 0, -1], "charge_transition_levels": [{"transition": "(+1/0)", "above_valence_band_eV": {"HSE06": 0.18, "r2SCAN": 0.06, "r2SCAN_in_the_large_cell": 0.1}, "below_conduction_band_in_HSE06_eV": 0.97}, {"transition": "(0/-1)", "above_valence_band_eV": {"HSE06": 0.78, "r2SCAN": 0.54, "r2SCAN_in_the_large_cell": 0.56}, "below_conduction_band_in_HSE06_eV": 0.37}], "parts_alone": {"v_Si": {"stable_charges_in_HSE06": [2, 1, 0, -1, -2], "charge_transition_levels": [{"transition": "(+2/+1)", "above_valence_band_eV": {"HSE06": 0.09, "r2SCAN": -0.12, "r2SCAN_in_the_large_cell": -0.12}, "below_conduction_band_in_HSE06_eV": 1.05}, {"transition": "(+1/0)", "above_valence_band_eV": {"HSE06": 0.15, "r2SCAN": 0.06, "r2SCAN_in_the_large_cell": 0.08}, "below_conduction_band_in_HSE06_eV": 1.0}, {"transition": "(0/-1)", "above_valence_band_eV": {"HSE06": 0.71, "r2SCAN": 0.46, "r2SCAN_in_the_large_cell": 0.48}, "below_conduction_band_in_HSE06_eV": 0.43}, {"transition": "(-1/-2)", "above_valence_band_eV": {"HSE06": 0.99, "r2SCAN": 0.79, "r2SCAN_in_the_large_cell": 0.75}, "below_conduction_band_in_HSE06_eV": 0.16}]}, "H_i": {"stable_charges_in_HSE06": [1, -1], "charge_transition_levels": [{"transition": "(+1/-1)", "above_valence_band_eV": {"HSE06": 0.8, "r2SCAN": 0.56, "r2SCAN_in_the_large_cell": 0.56}, "below_conduction_band_in_HSE06_eV": 0.35}], "levels_of_metastable_charges_between": [{"transition": "(+1/0)", "above_valence_band_eV": {"HSE06": 0.95, "r2SCAN": 0.62, "r2SCAN_in_the_large_cell": 0.59}, "below_conduction_band_in_HSE06_eV": 0.2}, {"transition": "(0/-1)", "above_valence_band_eV": {"HSE06": 0.64, "r2SCAN": 0.5, "r2SCAN_in_the_large_cell": 0.52}, "below_conduction_band_in_HSE06_eV": 0.5}]}}, "states": [{"method": "HSE06, with r²SCAN's change to the finer mesh in its energy", "charge": 2, "stable_for_fermi_levels_eV": null, "net_spin_μB": 1, "structure": "One H lies between the sites, with 1 Si at 1.51 Å. A 4-fold site of Si is empty, 0.92 Å from the H. Its largest moments, in μB, are 0.24 on Si, 0.23 on Si, 0.23 on Si and 0.10 on H.", "energy_eV": {"HSE06": 624.023}, "of_which_Kumagai_Oba_correction_eV": 0.274}, {"method": "HSE06, with r²SCAN's change to the finer mesh in its energy", "charge": 1, "stable_for_fermi_levels_eV": [0.0, 0.18], "net_spin_μB": 0, "structure": "One H lies between the sites, with 1 Si at 1.48 Å. A 4-fold site of Si is empty, 1.05 Å from the H.", "energy_eV": {"HSE06": 623.719}, "of_which_Kumagai_Oba_correction_eV": 0.037, "nearest_atoms": ["H -0.30 -0.30 0.30", "Si -1.16 -1.16 1.16", "Si -0.94 1.68 -1.68", "Si 1.68 1.69 0.95", "Si 1.68 -0.95 -1.69", "Si 0.28 -2.46 2.46", "Si -2.47 -2.46 -0.28", "Si -2.46 0.28 2.46"]}, {"method": "HSE06, with r²SCAN's change to the finer mesh in its energy", "charge": 0, "stable_for_fermi_levels_eV": [0.18, 0.78], "net_spin_μB": 1, "structure": "One H lies between the sites, with 1 Si at 1.49 Å. A 4-fold site of Si is empty, 1.06 Å from the H. Its largest moments, in μB, are 0.52 on Si.", "energy_eV": {"HSE06": 623.896}, "of_which_Kumagai_Oba_correction_eV": 0, "nearest_atoms": ["H -0.28 -0.28 0.35", "Si -1.17 -1.17 1.14", "Si 1.36 -0.75 -1.75", "Si -0.76 1.36 -1.76", "Si 1.69 1.68 1.03", "Si -2.49 0.25 2.43", "Si 0.26 -2.49 2.43", "Si -2.46 -2.47 -0.34"], "next_state_found": {"method": "HSE06, with r²SCAN's change to the finer mesh in its energy", "higher_by_eV": {"HSE06": 0.08}, "net_spin_μB": 1, "structure": "One H lies between the sites, with 1 Si at 1.49 Å. A 4-fold site of Si is empty, 1.03 Å from the H. Its largest moments, in μB, are 0.40 on Si, 0.37 on Si and -0.19 on Si."}}, {"method": "HSE06, with r²SCAN's change to the finer mesh in its energy", "charge": -1, "stable_for_fermi_levels_eV": [0.78, 1.14], "net_spin_μB": 2, "structure": "One H lies between the sites, with 1 Si at 1.49 Å. A 4-fold site of Si is empty, 1.02 Å from the H. Its largest moments, in μB, are 0.36 on Si, 0.35 on Si, 0.35 on Si and 0.10 on H.", "energy_eV": {"HSE06": 624.674}, "of_which_Kumagai_Oba_correction_eV": 0.15, "nearest_atoms": ["H -0.29 -0.29 0.29", "Si -1.15 -1.15 1.15", "Si -0.90 1.58 -1.58", "Si 1.58 -0.90 -1.58", "Si 1.58 1.58 0.91", "Si -2.46 -2.46 -0.28", "Si -2.46 0.28 2.46", "Si 0.28 -2.46 2.46"], "next_state_found": {"method": "HSE06, with r²SCAN's change to the finer mesh in its energy", "higher_by_eV": {"HSE06": 0.03}, "net_spin_μB": 0, "structure": "One H lies between the sites, with 1 Si at 1.49 Å. A 4-fold site of Si is empty, 1.07 Å from the H."}}, {"method": "HSE06, with r²SCAN's change to the finer mesh in its energy", "charge": -2, "stable_for_fermi_levels_eV": null, "net_spin_μB": 1, "structure": "One H lies between the sites, with 1 Si at 1.49 Å. A 4-fold site of Si is empty, 1.03 Å from the H. Its largest moments, in μB, are 0.23 on Si and 0.23 on Si.", "energy_eV": {"HSE06": 625.92}, "of_which_Kumagai_Oba_correction_eV": 0.49}, {"method": "HSE06, with r²SCAN's change to the finer mesh in its energy", "charge": -3, "stable_for_fermi_levels_eV": null, "net_spin_μB": 0, "structure": "One H lies between the sites, with 1 Si at 1.50 Å. A 4-fold site of Si is empty, 0.99 Å from the H.", "energy_eV": {"HSE06": 627.479}, "of_which_Kumagai_Oba_correction_eV": 1.02}], "search": {"charges_tried": [-3, -2, -1, 0, 1, 2, 3], "r2SCAN_relaxations_in_the_small_cell": 452, "r2SCAN_relaxations_in_the_main_cell": 60, "HSE06_relaxations": 14}, "host_crystal": {"lattice": "relaxed in r²SCAN", "primitive_cell_Å": ["0.0000 2.7221 -2.7221", "-2.7221 -2.7221 0.0000", "0.0000 2.7221 2.7221"], "atoms_Å": ["Si -2.0415 0.6805 -2.0416", "Si -0.6805 2.0416 2.0416"], "static_permittivity_in_r2SCAN_xx_yy_zz": [11.7, 11.7, 11.7], "supercells": {"small": {"atoms": 64, "nearest_image_Å": 10.9}, "main": {"atoms": 216, "nearest_image_Å": 16.3, "matrix": [[-3, -6, -3], [-3, 0, 3], [-3, 0, -3]], "k_point": [0.23, -0.23, -0.25]}, "large": {"atoms": 512, "nearest_image_Å": 21.8}}}, "notes_on_the_results": {"notes_with_values_in_HSE06_unless_they_name_another_method": ["v_Si–H_i(-1) has another spin within 0.1 eV, so its spin is undecided.", "v_Si(0) has another spin within 0.1 eV, so its spin is undecided.", "v_Si(-1) has another spin within 0.1 eV, so its spin is undecided.", "v_Si(-2) has more of the host's atoms off their sites than at 0, so its further carriers may be held by the rearranged host as much as by the defect."]}, "run_times": ["search of many r²SCAN relaxations, four at a time, in the small cell, 12 runs (63 to 65 atoms): 618 to 1,134 s each on 16 vCPUs (AMD EPYC).", "r²SCAN relaxation, in the main cell, 61 runs: 70 to 628 s each on 8 vCPUs (AMD EPYC).", "HSE06 band edges, in the primitive cell (2 atoms): 7 s on 32 vCPUs (AMD EPYC).", "r²SCAN band edges, in the primitive cell, 2 runs (2 atoms): 6 to 14 s each on 32 vCPUs (AMD EPYC).", "HSE06 relaxation, in the main cell, 15 runs: 7 to 26 s each on one H100.", "r²SCAN single point, in the main cell on 2×2×2 k-points, 21 runs: 87 to 327 s each on 16 vCPUs (AMD EPYC).", "r²SCAN single point, in the main cell, 9 runs: 60 to 167 s each on 8 vCPUs (AMD EPYC).", "r²SCAN relaxation, in the large cell: 113 s on 32 vCPUs (AMD EPYC).", "r²SCAN relaxation, in the large cell, 4 runs: 9 to 21 s each on one H100."]}